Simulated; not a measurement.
{"formula": "LaNb6Sn5", "space_group": "R-3m", "property": "electric field gradients and quadrupole couplings", "method": {"name": "r²SCAN", "program": "dft", "known_error": "In our tests on 74 crystals, 83 quadrupole couplings of various elements lay typically 10% from the measured ones, and within 25% four times in five, though small ones can be far off."}, "notes": ["The gradients are for atoms at rest. Vzz is the tensor's principal value of largest size. A coupling is the size of eQVzz/h, for the isotope's tabulated quadrupole moment Q (Stone, IAEA, INDC(NDS)-0833, 2021). A site's number counts its element's sites in the structure's order.", "Spin–orbit coupling is left out, which can move the gradients at and beside Sn. In our tests it moved some heavy elements' by next to nothing, and Bi's in Bi₂Se₃ by over half."], "caution": "Some of these results are doubtful; see the notes after them.", "values": {"sites": {"La": {"Vzz_1e21_V_per_m2": -4.26, "asymmetry": 0.0, "isotope": "139La", "quadrupole_coupling_size_MHz": 21.2, "highest_NQR_line_MHz": 4.55}, "Nb1": {"Vzz_1e21_V_per_m2": -9.63, "asymmetry": 0.29, "Vzz_axis": "at 30° to its shortest bond (to Nb)", "isotope": "93Nb", "quadrupole_coupling_size_MHz": 74.5, "highest_NQR_line_MHz": 12.3}, "Nb2": {"Vzz_1e21_V_per_m2": -9.85, "asymmetry": 0.93, "Vzz_axis": "at right angles to c", "isotope": "93Nb", "quadrupole_coupling_size_MHz": 76.2, "highest_NQR_line_MHz": 11.8}, "Sn1": {"Vzz_1e21_V_per_m2": 5.9, "asymmetry": 0.0}, "Sn2": {"Vzz_1e21_V_per_m2": -3.65, "asymmetry": 0.0}, "Sn3": {"Vzz_1e21_V_per_m2": -18.1, "asymmetry": 0.0}, "Sn4": {"Vzz_1e21_V_per_m2": -26.3, "asymmetry": 0.0}, "Sn5": {"Vzz_1e21_V_per_m2": -18.4, "asymmetry": 0.0}}}, "structure": {"cell": {"a": 5.846, "c": 52.092}, "sites": [["La", "6c", 0, 0, 0.0902], ["Nb", "18h", 0.16, 0.84, 0.4733], ["Nb", "18h", 0.1665, 0.8335, 0.2871], ["Sn", "6c", 0, 0, 0.029], ["Sn", "6c", 0, 0, 0.1492], ["Sn", "6c", 0, 0, 0.2404], ["Sn", "6c", 0, 0, 0.3333], ["Sn", "6c", 0, 0, 0.4256]], "relaxed_in": "r²SCAN", "starting_structure": "a guess, made by putting other elements into another crystal's structure, and relaxing or resizing it with learned potentials"}, "ground_state": {"method": "r²SCAN", "program": "dft", "energy_above_hull_meV_per_atom": 0, "magnetic_order": "none"}, "notes_on_the_results": {"notes": ["By Löwdin's projections, Nb1's d orbitals hold 4.33 electrons, and dxy + dx²−y² − (dxz + dyz)/2 − dz² is −0.19, with z along the axis of Vzz; Nb2's d orbitals hold 4.34 electrons, and dxy + dx²−y² − (dxz + dyz)/2 − dz² is −0.18, with z along the axis of Vzz. These counts move charge from anions to cations, so they compare only between sites with like neighbours, and to about 0.03 electron. A positive imbalance makes Vzz more positive, but uneven p orbitals, which aren't counted, often outweigh it.", "At La, Sn1, Sn2, Sn3, Sn4 and Sn5, a coarser mesh of k-points may change the gradient by up to a quarter, or by 0.04 × 10²¹ V/m² where it is small.", "Where the asymmetry is near 1, Vzz's sign and axis say little."]}, "run_times": {"this_property": ["r²SCAN single point with electric field gradients, 2 runs (24 atoms): 23 s (196 k-points) and 49 s (432 k-points) on 16 vCPUs (Intel Xeon).", "r²SCAN single point (24 atoms, 196 k-points): 29 s on 16 vCPUs (Intel Xeon).", "Together these used 27 vCPU-minutes."]}}